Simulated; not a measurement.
{"series": "Loss of hfac from M(hfac)2 as a radical, in the gas", "what_changes": "the central atom, M", "about": "These values are gathered from the members' own records, and the series may have further members that aren't given here. A pair of members is compared in the methods that have both. The methods disagree on it if two put it in opposite orders, each by more than any stated margin, and it's otherwise too close to tell if one is within that margin. Signs are counted likewise. A percentage is null where the mean size is within the margin. Agreement between methods doesn't show that they're right.", "quantities": [{"quantity": "the reaction's enthalpy at 298 K, in kJ/mol", "methods_and_checks": [{"for": ["Mg(hfac)2", "Sr(hfac)2", "Ba(hfac)2", "Zn(hfac)2", "Ge(hfac)2", "Sn(hfac)2"], "about": "Single points, in Gaussian bases, on PBE0-D3(BJ) structures, with shared vibrational and spin–orbit terms. CCSD(T) is in a triple-zeta basis, with MP2's correction to quadruple zeta. A member may never have been made. The check that follows covers only the members that are marked as within it. On 36 measured main-group bond enthalpies (nearly all to H, halogens or alkyls, and none of them to Ga or In), ωB97M-V is off by a mean of 10 kJ/mol (3.1%), and passes the marks that were set beforehand."}, {"for": ["Mn(hfac)2", "Fe(hfac)2", "Ru(hfac)2", "Co(hfac)2", "Ni(hfac)2", "Pd(hfac)2", "Pt(hfac)2", "Cu(hfac)2"], "about": "Single points, in Gaussian bases, on PBE0-D3(BJ) structures, with shared vibrational and spin–orbit terms. CCSD(T) is in a triple-zeta basis, with MP2's correction to quadruple zeta. A member may never have been made. The check that follows covers only the members that are marked as within it. On 30 measured transition metals' bond enthalpies (nearly all to F, Cl or methyl, and none of them to Zr or Hf), ωB97M-V is off by a mean of 18 kJ/mol (4.8%), and passes the marks that were set beforehand."}], "members": [{"member": "Mg(hfac)2", "ωB97M-V": 555.5, "PBE0-D3(BJ)": 536.6, "r²SCAN-D4": 541.1, "ωB97M(2)": 539.1}, {"member": "Sr(hfac)2", "ωB97M-V": 522.8, "PBE0-D3(BJ)": 505.2, "r²SCAN-D4": 499.6, "ωB97M(2)": 530.8}, {"member": "Ba(hfac)2", "ωB97M-V": 479.9, "PBE0-D3(BJ)": 459.1, "r²SCAN-D4": 452.3, "ωB97M(2)": 485.6}, {"member": "Mn(hfac)2", "ωB97M-V": 475.6, "PBE0-D3(BJ)": 460.8, "r²SCAN-D4": 458.4, "ωB97M(2)": 465.5}, {"member": "Fe(hfac)2", "note": "The methods disagree on the spin of Fe(hfac): the broken-symmetry quartet (a mixture of spins, with ⟨S²⟩ = 4.16 in ωB97M-V) is lower in r²SCAN-D4. Every value is for the sextet.", "ωB97M-V": 506.0, "PBE0-D3(BJ)": 496.4, "r²SCAN-D4": 513.9, "ωB97M(2)": 500.5}, {"member": "Ru(hfac)2", "note": "In ωB97M-V the quartet of Ru(hfac) is only 7 kJ/mol higher, which is too little to be sure of its spin.", "ωB97M-V": 441.3, "PBE0-D3(BJ)": 450.3, "r²SCAN-D4": 465.4, "ωB97M(2)": 456.1}, {"member": "Co(hfac)2", "ωB97M-V": 450.2, "PBE0-D3(BJ)": 451.9, "r²SCAN-D4": 441.9, "ωB97M(2)": 433.7}, {"member": "Ni(hfac)2", "note": "The methods disagree on the spin of Ni(hfac)2: the broken-symmetry singlet (a mixture of spins, with ⟨S²⟩ = 0.28 in ωB97M-V) is lower in r²SCAN-D4 and ωB97M(2). Every value is for the triplet.", "ωB97M-V": 374.0, "PBE0-D3(BJ)": 375.9, "r²SCAN-D4": 391.5, "ωB97M(2)": 345.1}, {"member": "Pd(hfac)2", "note": "Without the double hybrid the functionals' values of the reaction energy still span 52 kJ/mol, and no CCSD(T) decides between them.", "ωB97M-V": 324.1, "PBE0-D3(BJ)": 339.9, "r²SCAN-D4": 376.5, "ωB97M(2)": 360.3}, {"member": "Pt(hfac)2", "ωB97M-V": 460.6, "PBE0-D3(BJ)": 473.7, "r²SCAN-D4": 493.8, "ωB97M(2)": 491.7}, {"member": "Cu(hfac)2", "ωB97M-V": 304.7, "PBE0-D3(BJ)": 319.4, "r²SCAN-D4": 347.7, "ωB97M(2)": 288.2}, {"member": "Zn(hfac)2", "ωB97M-V": 434.4, "PBE0-D3(BJ)": 426.9, "r²SCAN-D4": 429.7, "ωB97M(2)": 440.2}, {"member": "Ge(hfac)2", "ωB97M-V": 320.0, "PBE0-D3(BJ)": 305.6, "r²SCAN-D4": 311.3, "ωB97M(2)": 325.1}, {"member": "Sn(hfac)2", "ωB97M-V": 375.7, "PBE0-D3(BJ)": 357.1, "r²SCAN-D4": 365.7, "ωB97M(2)": 380.9}], "agreement": {"margin": 4.0, "all methods": {"on_each_member's_sign": {"agree": 14, "disagree": 0}, "on_each_pair's_order": {"agree": 79, "disagree": 12}}, "PBE0-D3(BJ) against ωB97M-V": {"on_each_member's_sign": {"agree": 14, "disagree": 0}, "on_each_pair's_order": {"agree": 85, "disagree": 3, "too_close_to_tell": 3}, "mean_difference": -4.71, "mean_absolute_difference_as_percent_of_the_mean_size": 3.0, "mean_absolute_difference_in_changes_between_members_as_percent_of_their_mean_size": 17.2}, "r²SCAN-D4 against ωB97M-V": {"on_each_member's_sign": {"agree": 14, "disagree": 0}, "on_each_pair's_order": {"agree": 81, "disagree": 9, "too_close_to_tell": 1}, "mean_difference": 4.57, "mean_absolute_difference_as_percent_of_the_mean_size": 4.8, "mean_absolute_difference_in_changes_between_members_as_percent_of_their_mean_size": 31.7}, "ωB97M(2) against ωB97M-V": {"on_each_member's_sign": {"agree": 14, "disagree": 0}, "on_each_pair's_order": {"agree": 85, "disagree": 5, "too_close_to_tell": 1}, "mean_difference": 1.29, "mean_absolute_difference_as_percent_of_the_mean_size": 3.4, "mean_absolute_difference_in_changes_between_members_as_percent_of_their_mean_size": 22.9}}}]}